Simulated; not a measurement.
{"formula": "Cs3AuGe4", "space_group": "Pmmn", "property": "Seebeck coefficient against doping and temperature", "of": {"carriers": "holes"}, "method": {"name": "Boltzmann equation at a constant relaxation time, on r²SCAN's bands with spin–orbit coupling", "program": "The DFT code and BoltzTraP2 26.3.1", "known_error": "In our tests on 18 doped crystals with gaps under 1 eV in r²SCAN, it missed 76 measured coefficients by 24 μV/K in the median, and nine in ten by under 100. Our checks add no k-points between the lines that a note describes, so a value can occasionally be off by several times what they show, above all where many bands cross near an edge, as in a supercell."}, "notes": ["Each mass is that of one parabolic band with as many holes and the same conductivity or Seebeck coefficient. Those are of the holes alone, and count the undoped crystal's own among them.", "While one sign of carrier conducts, the coefficient depends on how the relaxation time changes with energy, and not on its length. The second set of values has scattering in proportion to the density of states, which in doped crystals missed measurements by more, nearly always falling short, and sometimes had the wrong sign.", "Doping only moves the Fermi level in the static crystal's bands, which is crude at 10²¹ per cm³. Phonon drag and polarons are left out, and whether the crystal can be so doped or so heated isn't calculated.", "The remaining notes are on the crystal's structure and ground state.", "In an intermetallic compound, boride, carbide or silicide of a transition metal, the gap in r²SCAN can be too wide as well as too narrow.", "With spin–orbit coupling a gap in r²SCAN is usually too narrow, so it needn't be nearer the real one than the gap without."], "caution": "Some of these results are doubtful; see the notes after them.", "values": {"net_doping_per_cm3": [1e+18, 1e+19, 1e+20, 1e+21], "seebeck_coefficient_microvolt_per_K": {"300 K": [610, 412, 218, 65], "600 K": [690, 492, 296, 122], "900 K": [514, 536, 342, 155]}, "seebeck_coefficient_with_scattering_by_density_of_states_microvolt_per_K": {"300 K": [576, 379, 193, 31], "600 K": [655, 458, 262, 80], "900 K": [262, 491, 303, 117]}, "seebeck_coefficient_by_axis_microvolt_per_K": {"a": {"300 K": [570, 372, 176, -9], "600 K": [622, 424, 225, 31], "900 K": [71, 445, 261, 69]}, "b": {"300 K": [641, 443, 245, 105], "600 K": [735, 561, 367, 212], "900 K": [-570, 514, 490, 312]}, "c": {"300 K": [615, 417, 223, 68], "600 K": [696, 498, 301, 126], "900 K": [576, 541, 347, 158]}}, "conductivity_over_relaxation_time_1e18_per_ohm_m_s": {"300 K": [0.046, 0.46, 4.5, 40], "600 K": [0.043, 0.43, 4.2, 39], "900 K": [0.057, 0.4, 4.0, 37]}, "conductivity_over_relaxation_time_by_axis_1e18_per_ohm_m_s": {"a": {"300 K": [0.017, 0.17, 1.5, 5.1], "600 K": [0.01, 0.1, 0.93, 4.4], "900 K": [0.014, 0.067, 0.62, 3.6]}, "b": {"300 K": [0.00015, 0.0015, 0.016, 0.18], "600 K": [0.00019, 0.0019, 0.019, 0.26], "900 K": [0.0033, 0.0033, 0.03, 0.4]}, "c": {"300 K": [0.12, 1.2, 12, 110], "600 K": [0.12, 1.2, 12, 110], "900 K": [0.15, 1.1, 11, 110]}}, "undoped_seebeck_coefficient_microvolt_per_K": {"600 K": 104, "900 K": 109}, "undoped_seebeck_coefficient_with_scattering_by_density_of_states_microvolt_per_K": {"600 K": -370, "900 K": -217}, "undoped_seebeck_coefficient_by_axis_microvolt_per_K": {"a": {"600 K": -454, "900 K": -384}, "b": {"600 K": -927, "900 K": -641}, "c": {"600 K": 305, "900 K": 247}}, "undoped_conductivity_over_relaxation_time_1e18_per_ohm_m_s": {"600 K": 0.00095, "900 K": 0.04}, "undoped_conductivity_over_relaxation_time_by_axis_1e18_per_ohm_m_s": {"a": {"600 K": 0.00045, "900 K": 0.016}, "b": {"600 K": 0.00019, "900 K": 0.0068}, "c": {"600 K": 0.0022, "900 K": 0.096}}, "undoped_carriers_of_each_sign_per_cm3": {"600 K": 1.2e+16, "900 K": 5.4e+17}, "fermi_level_below_the_valence_band_top_eV": {"300 K": [-0.12, -0.06, 0.0, 0.14], "600 K": [-0.3, -0.18, -0.05, 0.12], "900 K": [-0.47, -0.31, -0.13, 0.1]}, "conductivity_mass_in_electron_masses": {"300 K": [0.61, 0.61, 0.62, 0.71], "600 K": [0.66, 0.66, 0.67, 0.71], "900 K": [0.71, 0.71, 0.71, 0.75]}, "seebeck_mass_in_electron_masses": {"300 K": [2.5, 2.5, 2.4, 2.2], "600 K": [2.3, 2.3, 2.3, 2.3], "900 K": [2.2, 2.2, 2.2, 2.1]}, "highest_power_factor_over_relaxation_time_1e10_W_per_m_K2_s": {"300 K": 24, "600 K": 59, "900 K": 91}, "doping_at_that_power_factor_per_cm3": {"300 K": 2e+20, "600 K": 1e+21, "900 K": 9e+20}, "seebeck_coefficient_at_that_power_factor_microvolt_per_K": {"300 K": 166, "600 K": 122, "900 K": 161}, "gap_of_these_bands_eV": 0.99}, "structure": {"origin_choice": 2, "cell": {"a": 7.268, "b": 13.158, "c": 6.162}, "sites": [["Cs", "2a", 0.25, 0.25, 0.0675], ["Cs", "4e", 0.25, 0.0159, 0.6572], ["Au", "2b", 0.25, 0.75, 0.8027], ["Ge", "4e", 0.25, 0.6461, 0.1658], ["Ge", "4f", 0.5636, 0.25, 0.564]], "relaxed_in": "r²SCAN", "starting_structure": "a measured one from the Crystallography Open Database"}, "ground_state": {"method": "r²SCAN", "program": "dft", "energy_above_hull_meV_per_atom": 0, "magnetic_order": "none"}, "notes_on_the_results": {"notes": ["The undoped crystal's own electrons and holes change the coefficient by 10 μV/K or more up to 10¹⁸ per cm³ at 900 K, and the second set's often at heavier doping and lower temperature too. Those values hang on the gap, and on giving electrons and holes the same relaxation time. r²SCAN usually makes a gap too narrow. HSE06 gives these bands a gap of 1.24 eV.", "The bands have a gap of 0.99 eV, against a gap of 1.10 eV without spin–orbit coupling.", "The sums count the calculated bands' states within 1.2 eV of the band edges, with BoltzTraP2's limit on the Fermi function's argument (fd._FD_XMAX) set to 60. For the second set, our script finds the mean squared velocity at each energy in bins of 0.005 meV, on up to eight randomly shifted k-meshes.", "BoltzTraP2 interpolated the bands from 781 k-points that symmetry leaves distinct, and misses further points near the edges by about 1 meV. The crystal's lattice planes lie up to 13.2 Å apart, so each k-point near a band edge was put on a line of 16 across the zone, at right angles to those planes. As a check, the sums were repeated with lines of half as many, and with a Fourier series that is smoother from one line to the next, each time with other random shifts. That changes the given tables of Seebeck coefficients and conductivities by 2% or less, with a coefficient's size taken as at least 86 μV/K and at most 500.", "The undoped values hang on the gap, and the coefficient above all on the assumption that electrons and holes have the same relaxation time. At 600 and 900 K the two sets disagree even in its sign, so the bands alone don't settle it. At 600 K they hold only for a perfect crystal, since a real one's defects can outnumber so few carriers. At 300 K so few carriers cross the gap that they aren't given.", "The values without an axis are for grains of all orientations side by side. It can conduct under 5% as well along a and along b as it does at best, so the coefficient there is of little use, and a few carriers of the other sign can set it.", "The highest power factor is sought among the dopings of 10¹⁷ to 10²¹ per cm³ that give the coefficient the carriers' own sign, and leave the Fermi level within 0.5 eV of the gap. At 600 K it is still rising at one of those limits."]}, "run_times": {"this_property": ["r²SCAN+SOC single point with band energies, 5 runs (16 atoms, 18 k-points): from 19 s (bands at 14 k-points) to 3.0 min (bands at 95 k-points) on 16 vCPUs, summing to 7.6 min.", "r²SCAN+SOC single point with band energies, 3 runs (16 atoms, 18 k-points): from 4.5 min (bands at 166 k-points) to 5.2 min (bands at 167 k-points) on 16 vCPUs (Intel Xeon), summing to 15 min.", "BoltzTraP2, band interpolation and Boltzmann transport, 3 runs (16 atoms, 14 bands): from 16 s (781 irreducible k-points) to 17 s (422 irreducible k-points) on 4 vCPUs (AMD EPYC), summing to 50 s.", "Together these used 6.0 vCPU-hours."]}}